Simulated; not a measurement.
{"series": "on Si(100)-(2×1), with one H on each dimer atom: a precursor of Mo binds at Si–H and loses Cl as HCl", "what_changes": "the rest of the precursor", "about": "These values are gathered from the members' own records, and the series may have further members that aren't given here. A pair of members is compared in the methods that have both. The methods disagree on it if two put it in opposite orders, each by more than any stated margin, and it's otherwise too close to tell if one is within that margin. Signs are counted likewise. A percentage is null where the mean size is within the margin. Agreement between methods doesn't show that they're right.", "quantities": [{"quantity": "the barrier from the lowest earlier minimum on the surface to the saddle, in eV", "methods_and_checks": ["Plane-wave PAW DFT on slabs in the DFT code, with no zero-point terms. A learned potential proposed the structures, r²SCAN+rVV10 converged them, and any other method is a single point on those. This sort of step hasn't been checked against measurements. Where 17 of our saddles' energies from the gas were set against experiments, mostly for small molecules on silicon and metals, r²SCAN+rVV10 was off by 0.38 eV on average (70% of their mean size), and too low in 16. On the same structures the error was 0.30 eV (55%) in rev-vdW-DF2, 0.28 eV (51%) in RPBE. RPBE has no dispersion term, so can put a state that dispersion binds, as it does a large adsorbed molecule, far too high. The methods' agreement is therefore also counted without it. A value “on a cluster” is a hybrid's on the slab, corrected to the named method on a cluster that is cut from it, and so isn't independent of that hybrid's."], "members": [{"member": "MoCl₅", "r²SCAN+rVV10": 0.74, "HSE06-D3(BJ)": 0.63, "rev-vdW-DF2": 0.73, "RPBE": 0.95}, {"member": "MoOCl₄", "note": "Its own record lists a doubt. The program warned of one of its states in HSE06-D3(BJ).", "r²SCAN+rVV10": 1.09, "HSE06-D3(BJ)": 0.88, "rev-vdW-DF2": 1.06, "RPBE": 1.4}, {"member": "MoO₂Cl₂", "r²SCAN+rVV10": 1.32, "CCSD(T) on a cluster": 1.41, "HSE06-D3(BJ)": 1.25, "rev-vdW-DF2": 1.26, "RPBE": 1.46, "ωB97M-V on a cluster": 1.49}], "agreement": {"margin": 0.03, "all methods but RPBE and CCSD(T) on a cluster and ωB97M-V on a cluster": {"on_each_member's_sign": {"agree": 3, "disagree": 0}, "on_each_pair's_order": {"agree": 3, "disagree": 0}}, "all methods": {"on_each_member's_sign": {"agree": 3, "disagree": 0}, "on_each_pair's_order": {"agree": 3, "disagree": 0}}, "HSE06-D3(BJ) against r²SCAN+rVV10": {"on_each_member's_sign": {"agree": 3, "disagree": 0}, "on_each_pair's_order": {"agree": 3, "disagree": 0}, "mean_difference": -0.13, "mean_absolute_difference_as_percent_of_the_mean_size": 12.4, "mean_absolute_difference_in_changes_between_members_as_percent_of_their_mean_size": 24.1}, "rev-vdW-DF2 against r²SCAN+rVV10": {"on_each_member's_sign": {"agree": 3, "disagree": 0}, "on_each_pair's_order": {"agree": 3, "disagree": 0}, "mean_difference": -0.0333, "mean_absolute_difference_as_percent_of_the_mean_size": 3.2, "mean_absolute_difference_in_changes_between_members_as_percent_of_their_mean_size": 8.6}, "RPBE against r²SCAN+rVV10": {"on_each_member's_sign": {"agree": 3, "disagree": 0}, "on_each_pair's_order": {"agree": 3, "disagree": 0}, "mean_difference": 0.22, "mean_absolute_difference_as_percent_of_the_mean_size": 21.0, "mean_absolute_difference_in_changes_between_members_as_percent_of_their_mean_size": 29.3}}}, {"quantity": "the largest rise on the whole way from the reactants to the products, any desorption included, in eV", "methods_and_checks": ["Plane-wave PAW DFT on slabs in the DFT code, with no zero-point terms. A learned potential proposed the structures, r²SCAN+rVV10 converged them, and any other method is a single point on those. This sort of step hasn't been checked against measurements. Where 17 of our saddles' energies from the gas were set against experiments, mostly for small molecules on silicon and metals, r²SCAN+rVV10 was off by 0.38 eV on average (70% of their mean size), and too low in 16. On the same structures the error was 0.30 eV (55%) in rev-vdW-DF2, 0.28 eV (51%) in RPBE. RPBE has no dispersion term, so can put a state that dispersion binds, as it does a large adsorbed molecule, far too high. The methods' agreement is therefore also counted without it. A value “on a cluster” is a hybrid's on the slab, corrected to the named method on a cluster that is cut from it, and so isn't independent of that hybrid's."], "members": [{"member": "MoCl₅", "r²SCAN+rVV10": 0.74, "HSE06-D3(BJ)": 0.63, "rev-vdW-DF2": 0.73, "RPBE": 1.5}, {"member": "MoOCl₄", "note": "Its own record lists a doubt. The program warned of one of its states in HSE06-D3(BJ).", "r²SCAN+rVV10": 1.09, "HSE06-D3(BJ)": 0.88, "rev-vdW-DF2": 1.06, "RPBE": 1.69}, {"member": "MoO₂Cl₂", "r²SCAN+rVV10": 1.32, "CCSD(T) on a cluster": 1.41, "HSE06-D3(BJ)": 1.25, "rev-vdW-DF2": 1.26, "RPBE": 1.88, "ωB97M-V on a cluster": 1.49}], "agreement": {"margin": 0.03, "all methods but RPBE and CCSD(T) on a cluster and ωB97M-V on a cluster": {"on_each_member's_sign": {"agree": 3, "disagree": 0}, "on_each_pair's_order": {"agree": 3, "disagree": 0}}, "all methods": {"on_each_member's_sign": {"agree": 3, "disagree": 0}, "on_each_pair's_order": {"agree": 3, "disagree": 0}}, "HSE06-D3(BJ) against r²SCAN+rVV10": {"on_each_member's_sign": {"agree": 3, "disagree": 0}, "on_each_pair's_order": {"agree": 3, "disagree": 0}, "mean_difference": -0.13, "mean_absolute_difference_as_percent_of_the_mean_size": 12.4, "mean_absolute_difference_in_changes_between_members_as_percent_of_their_mean_size": 24.1}, "rev-vdW-DF2 against r²SCAN+rVV10": {"on_each_member's_sign": {"agree": 3, "disagree": 0}, "on_each_pair's_order": {"agree": 3, "disagree": 0}, "mean_difference": -0.0333, "mean_absolute_difference_as_percent_of_the_mean_size": 3.2, "mean_absolute_difference_in_changes_between_members_as_percent_of_their_mean_size": 8.6}, "RPBE against r²SCAN+rVV10": {"on_each_member's_sign": {"agree": 3, "disagree": 0}, "on_each_pair's_order": {"agree": 3, "disagree": 0}, "mean_difference": 0.64, "mean_absolute_difference_as_percent_of_the_mean_size": 61.0, "mean_absolute_difference_in_changes_between_members_as_percent_of_their_mean_size": 34.5}}}, {"quantity": "the saddle's energy from the gas, in eV", "methods_and_checks": ["Plane-wave PAW DFT on slabs in the DFT code, with no zero-point terms. A learned potential proposed the structures, r²SCAN+rVV10 converged them, and any other method is a single point on those. This sort of step hasn't been checked against measurements. Where 17 of our saddles' energies from the gas were set against experiments, mostly for small molecules on silicon and metals, r²SCAN+rVV10 was off by 0.38 eV on average (70% of their mean size), and too low in 16. On the same structures the error was 0.30 eV (55%) in rev-vdW-DF2, 0.28 eV (51%) in RPBE. RPBE has no dispersion term, so can put a state that dispersion binds, as it does a large adsorbed molecule, far too high. The methods' agreement is therefore also counted without it. A value “on a cluster” is a hybrid's on the slab, corrected to the named method on a cluster that is cut from it, and so isn't independent of that hybrid's."], "members": [{"member": "MoCl₅", "r²SCAN+rVV10": 0.02, "HSE06-D3(BJ)": -0.33, "rev-vdW-DF2": 0.03, "RPBE": 1.5}, {"member": "MoOCl₄", "note": "Its own record lists a doubt. ", "r²SCAN+rVV10": 0.34, "HSE06-D3(BJ)": 0.01, "rev-vdW-DF2": 0.32, "RPBE": 1.69}, {"member": "MoO₂Cl₂", "r²SCAN+rVV10": 0.88, "HSE06-D3(BJ)": 0.61, "rev-vdW-DF2": 0.88, "RPBE": 1.88, "ωB97M-V on a cluster": 0.89}], "agreement": {"margin": 0.03, "all methods but RPBE and ωB97M-V on a cluster": {"on_each_member's_sign": {"agree": 1, "disagree": 0, "too_close_to_tell": 2}, "on_each_pair's_order": {"agree": 3, "disagree": 0}}, "all methods": {"on_each_member's_sign": {"agree": 1, "disagree": 1, "too_close_to_tell": 1}, "on_each_pair's_order": {"agree": 3, "disagree": 0}}, "HSE06-D3(BJ) against r²SCAN+rVV10": {"on_each_member's_sign": {"agree": 1, "disagree": 0, "too_close_to_tell": 2}, "on_each_pair's_order": {"agree": 3, "disagree": 0}, "mean_difference": -0.317, "mean_absolute_difference_as_percent_of_the_mean_size": 76.6, "mean_absolute_difference_in_changes_between_members_as_percent_of_their_mean_size": 9.3}, "rev-vdW-DF2 against r²SCAN+rVV10": {"on_each_member's_sign": {"agree": 2, "disagree": 0, "too_close_to_tell": 1}, "on_each_pair's_order": {"agree": 3, "disagree": 0}, "mean_difference": -0.00333, "mean_absolute_difference_as_percent_of_the_mean_size": 2.4, "mean_absolute_difference_in_changes_between_members_as_percent_of_their_mean_size": 3.5}, "RPBE against r²SCAN+rVV10": {"on_each_member's_sign": {"agree": 2, "disagree": 0, "too_close_to_tell": 1}, "on_each_pair's_order": {"agree": 3, "disagree": 0}, "mean_difference": 1.28, "mean_absolute_difference_as_percent_of_the_mean_size": 308.9, "mean_absolute_difference_in_changes_between_members_as_percent_of_their_mean_size": 55.8}}}, {"quantity": "the adsorption energy, in eV", "methods_and_checks": ["Plane-wave PAW DFT on slabs in the DFT code, with no zero-point terms. A learned potential proposed the structures, r²SCAN+rVV10 converged them, and any other method is a single point on those. This sort of step hasn't been checked against measurements. Where 17 of our saddles' energies from the gas were set against experiments, mostly for small molecules on silicon and metals, r²SCAN+rVV10 was off by 0.38 eV on average (70% of their mean size), and too low in 16. On the same structures the error was 0.30 eV (55%) in rev-vdW-DF2, 0.28 eV (51%) in RPBE. RPBE has no dispersion term, so can put a state that dispersion binds, as it does a large adsorbed molecule, far too high. The methods' agreement is therefore also counted without it. A value “on a cluster” is a hybrid's on the slab, corrected to the named method on a cluster that is cut from it, and so isn't independent of that hybrid's."], "members": [{"member": "MoCl₅", "r²SCAN+rVV10": -0.72, "CCSD(T) on a cluster": -0.89, "HSE06-D3(BJ)": -0.96, "rev-vdW-DF2": -0.71, "RPBE": 0.55, "ωB97M-V on a cluster": -0.86}, {"member": "MoOCl₄", "note": "Its own record lists a doubt. The program warned of one of its states in HSE06-D3(BJ).", "r²SCAN+rVV10": -0.75, "HSE06-D3(BJ)": -0.87, "rev-vdW-DF2": -0.74, "RPBE": 0.29}, {"member": "MoO₂Cl₂", "r²SCAN+rVV10": -0.44, "HSE06-D3(BJ)": -0.64, "rev-vdW-DF2": -0.38, "RPBE": 0.42, "ωB97M-V on a cluster": -0.6}], "agreement": {"margin": 0.03, "all methods but CCSD(T) on a cluster and RPBE and ωB97M-V on a cluster": {"on_each_member's_sign": {"agree": 3, "disagree": 0}, "on_each_pair's_order": {"agree": 2, "disagree": 0, "too_close_to_tell": 1}}, "all methods": {"on_each_member's_sign": {"agree": 0, "disagree": 3}, "on_each_pair's_order": {"agree": 1, "disagree": 2}}, "HSE06-D3(BJ) against r²SCAN+rVV10": {"on_each_member's_sign": {"agree": 3, "disagree": 0}, "on_each_pair's_order": {"agree": 2, "disagree": 0, "too_close_to_tell": 1}, "mean_difference": -0.187, "mean_absolute_difference_as_percent_of_the_mean_size": 29.3, "mean_absolute_difference_in_changes_between_members_as_percent_of_their_mean_size": 38.7}, "rev-vdW-DF2 against r²SCAN+rVV10": {"on_each_member's_sign": {"agree": 3, "disagree": 0}, "on_each_pair's_order": {"agree": 2, "disagree": 0, "too_close_to_tell": 1}, "mean_difference": 0.0267, "mean_absolute_difference_as_percent_of_the_mean_size": 4.2, "mean_absolute_difference_in_changes_between_members_as_percent_of_their_mean_size": 16.1}, "RPBE against r²SCAN+rVV10": {"on_each_member's_sign": {"agree": 0, "disagree": 3}, "on_each_pair's_order": {"agree": 1, "disagree": 1, "too_close_to_tell": 1}, "mean_difference": 1.06, "mean_absolute_difference_as_percent_of_the_mean_size": 166.0, "mean_absolute_difference_in_changes_between_members_as_percent_of_their_mean_size": 132.3}, "ωB97M-V on a cluster against r²SCAN+rVV10": {"on_each_member's_sign": {"agree": 2, "disagree": 0}, "on_each_pair's_order": {"agree": 1, "disagree": 0}, "mean_difference": -0.15, "mean_absolute_difference_as_percent_of_the_mean_size": 25.9, "mean_absolute_difference_in_changes_between_members_as_percent_of_their_mean_size": 7.1}}}, {"quantity": "the reaction energy, in eV", "methods_and_checks": ["Plane-wave PAW DFT on slabs in the DFT code, with no zero-point terms. A learned potential proposed the structures, r²SCAN+rVV10 converged them, and any other method is a single point on those. This sort of step hasn't been checked against measurements. Where 17 of our saddles' energies from the gas were set against experiments, mostly for small molecules on silicon and metals, r²SCAN+rVV10 was off by 0.38 eV on average (70% of their mean size), and too low in 16. On the same structures the error was 0.30 eV (55%) in rev-vdW-DF2, 0.28 eV (51%) in RPBE. RPBE has no dispersion term, so can put a state that dispersion binds, as it does a large adsorbed molecule, far too high. The methods' agreement is therefore also counted without it. A value “on a cluster” is a hybrid's on the slab, corrected to the named method on a cluster that is cut from it, and so isn't independent of that hybrid's."], "members": [{"member": "MoCl₅", "r²SCAN+rVV10": -0.27, "HSE06-D3(BJ)": -0.72, "rev-vdW-DF2": -0.27, "RPBE": 0.67, "ωB97M-V on a cluster": -0.72}, {"member": "MoOCl₄", "note": "Its own record lists a doubt. ", "r²SCAN+rVV10": -0.04, "HSE06-D3(BJ)": -0.39, "rev-vdW-DF2": -0.08, "RPBE": 0.64}, {"member": "MoO₂Cl₂", "r²SCAN+rVV10": 0.67, "HSE06-D3(BJ)": 0.31, "rev-vdW-DF2": 0.63, "RPBE": 1.07, "ωB97M-V on a cluster": 0.41}], "agreement": {"margin": 0.03, "all methods but RPBE and ωB97M-V on a cluster": {"on_each_member's_sign": {"agree": 3, "disagree": 0}, "on_each_pair's_order": {"agree": 3, "disagree": 0}}, "all methods": {"on_each_member's_sign": {"agree": 1, "disagree": 2}, "on_each_pair's_order": {"agree": 2, "disagree": 0, "too_close_to_tell": 1}}, "HSE06-D3(BJ) against r²SCAN+rVV10": {"on_each_member's_sign": {"agree": 3, "disagree": 0}, "on_each_pair's_order": {"agree": 3, "disagree": 0}, "mean_difference": -0.387, "mean_absolute_difference_as_percent_of_the_mean_size": 118.4, "mean_absolute_difference_in_changes_between_members_as_percent_of_their_mean_size": 10.6}, "rev-vdW-DF2 against r²SCAN+rVV10": {"on_each_member's_sign": {"agree": 3, "disagree": 0}, "on_each_pair's_order": {"agree": 3, "disagree": 0}, "mean_difference": -0.0267, "mean_absolute_difference_as_percent_of_the_mean_size": 8.2, "mean_absolute_difference_in_changes_between_members_as_percent_of_their_mean_size": 4.3}, "RPBE against r²SCAN+rVV10": {"on_each_member's_sign": {"agree": 1, "disagree": 2}, "on_each_pair's_order": {"agree": 2, "disagree": 0, "too_close_to_tell": 1}, "mean_difference": 0.673, "mean_absolute_difference_as_percent_of_the_mean_size": 206.1, "mean_absolute_difference_in_changes_between_members_as_percent_of_their_mean_size": 57.4}, "ωB97M-V on a cluster against r²SCAN+rVV10": {"on_each_member's_sign": {"agree": 2, "disagree": 0}, "on_each_pair's_order": {"agree": 1, "disagree": 0}, "mean_difference": -0.355, "mean_absolute_difference_as_percent_of_the_mean_size": 75.5, "mean_absolute_difference_in_changes_between_members_as_percent_of_their_mean_size": 20.2}}}]}